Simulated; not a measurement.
{"title": "On fluorinated α-Al₂O₃(0001), with 15.3 F per nm², TiCl₄ hands one Cl to one Al atom, and leaves with one of the surface's halogen atoms", "sort": "barrier of a ligand exchange", "process": "A model of a step in thermal atomic layer etching. Materials and reagents are varied systematically, so this pair needn't be a known or workable etch.", "equation": "F* + TiCl₄ → Cl* + TiFCl₃", "notation": "A star marks what is bound to the surface. Each gas is the one written molecule, though some would condense or form dimers, as those of Al and Ga do strongly.", "surface": "fluorinated α-Al₂O₃(0001), with 15.3 F per nm². The reacting atom is one of the top Al atoms, chosen for its bonds to F. It starts with 3 O and 3 F as neighbours, of which no F is terminal. Only paths that hand the ligand to that atom were searched.", "series": [{"series": "On fluorides and fluorinated surfaces, TiCl₄ hands one Cl to a metal atom, and leaves with one of the surface's halogen atoms", "what_changes": "the surface", "here": "fluorinated α-Al₂O₃(0001), with 15.3 F per nm²"}, {"series": "On surfaces of Al₂O₃ that end in a halide, TiCl₄ hands one Cl to a metal atom, and leaves with one of the surface's halogen atoms", "what_changes": "the face or the site", "here": "fluorinated α-Al₂O₃(0001), with 15.3 F per nm²"}, {"series": "On fluorinated α-Al₂O₃(0001), with 15.3 F per nm², a reagent hands one Cl to one Al atom, and leaves with one of the surface's halogen atoms", "what_changes": "the reagent", "here": "TiCl₄"}, {"series": "On fluorinated α-Al₂O₃(0001), with 15.3 F per nm², MCl₄ hands one Cl to one Al atom, and leaves with one of the surface's halogen atoms", "what_changes": "the central atom M", "here": "Ti"}, {"series": "On fluorinated α-Al₂O₃(0001), with 15.3 F per nm², TiCl₄ hands one Cl after another to one Al atom", "what_changes": "the number that the atom has already", "here": 0}], "method": {"slab": "The slab was cut from the bulk crystal, with 4 Al–O₃–Al layers, of which the lowest is held. Each outer Al and its three O were replaced by three F. Its back has the same ending, which is held too. For this record DFT relaxed all but the 28 held atoms of the slab's 126 (Al₄₂O₄₂F₄₂), in a periodic cell of 12.58 by 12.58 Å at 120° (1.37 nm²) that is 25 Å high.", "dft": "Plane-wave PAW DFT, with a cutoff of 570 eV (around which the plane waves fade out), the Γ point alone, Gaussian smearing of 0.02 eV and a dipole correction. Each gas is one molecule in a box, at the same cutoff. Structures were converged on r²SCAN+rVV10's own forces, to 0.03 eV/Å unless a doubt says otherwise, by our optimiser, in which a learned potential only chooses the next point. Each energy is then a single point with a search for lower electronic states, magnetic ones included. The values in HSE06-D3(BJ), rev-vdW-DF2, RPBE and ωB97M-V are such single points on r²SCAN+rVV10's structures, and not those methods' own minima or saddles. RPBE has no dispersion term, so can put a state that dispersion binds, as it does a large adsorbed molecule, far too high.", "search": "Paths were searched with the potential PET-MAD (PET-MAD-S 1.6, learned from r²SCAN without spin), with D3(BJ) added. From 64 choices of reacting atoms it relaxed 237 poses with the bonds half made, tried to climb from 40 of them to saddles, and drove the bonds from 20 other starts, and found 31 paths, repeats included. The choices were of these sorts: Ti goes to a bridging F of the same Al atom; Ti goes to a bridging F that isn't bonded to that Al atom. 3 of the lowest paths were then tried in DFT. The record gives one that runs downhill from the gas if there is one, and otherwise the lowest, preferring those without side reactions. Each saddle has a negative curvature in DFT, and was followed down on both sides. A lower path, or another reaction altogether, may exist. Any barrier between the gas and the path's start wasn't searched for in DFT. Where a path's products lie above its saddle, it was ranked mostly by their energy in the potential. The potential also searched for deeper bound states, from about 30 starts in which the ligand had already passed. In r²SCAN+rVV10, none had a rise to the products over 0.1 eV above the path's largest.", "zero_point_terms": "They are harmonic, from the vibrations of 6 atoms at and around the reacting bonds, with all the others held. None is given for a value whose free molecule isn't wholly among those atoms.", "warnings": "The optimiser's points go through the program's interface for dynamics, which can warn of a trajectory's energy whenever the search jumps to an unrelated structure. A real change of electronic state at a given structure shows against its single point, and is then listed as a doubt."}, "known_errors": ["This sort missed our check against the temperatures at which chlorosilanes begin to exchange Cl for F on fluoride powders, which tests only an order. Over 14 cases, the path's highest point over the free reagent in r²SCAN+rVV10 put 16 of 22 like pairs (73%) in the measured order, where the mark was 75% and chance gives 50%. No other reagent or sort of surface was tested. Si(CH₃)₄, which doesn't react, lay above SiCl₄ on 5 of the 5 fluorides that have both values, where the mark was 5 of 6. No single step's measured barrier was found.", "A search with twice the effort and another seed led DFT to a highest saddle or a product over 0.1 eV lower in 8 of 28 repeated cases (by up to 1.19 eV), and to another sort of outcome in 3. On bare oxides alone, it found a lower one in 4 of 7. A finer k-mesh changed 14 cases' energies by 0.003 eV on average (0.4% of their mean size), and by at most 0.01.", "Molecules and crystals passed our check of the changes between like cases, against measured or tabulated enthalpies, which include the vibrations that these energies lack. r²SCAN+rVV10's mean errors, with their shares of the enthalpies' mean size, were 0.17 eV (5%) for 19 sublimations of halides, 0.10 eV (9%) for 13 gaseous dimers and adducts, 0.31 eV (33%) for 9 gas reactions that each exchange two to four F for Cl (half of it from InF₃ alone) and 0.33 eV (35%) for 4 reactions that form gaseous acetylacetonates. In the first two groups its values mostly lie above the enthalpies. On r²SCAN+rVV10's structures the four shares were 4, 8, 50 and 52% in HSE06-D3(BJ); 11, 10, 39 and 46% in rev-vdW-DF2; 43, 42, 41 and 53% in RPBE; 4, 5, 35 and 24% in ωB97M-V.", "Energies are electronic ones, extrapolated to no smearing, with no zero-point, thermal or entropy terms and no spin–orbit coupling. They hold for this slab and coverage, and the slab's size wasn't varied for this case."], "doubts": ["Its metal atoms are sixfold, under a closed layer of bridging F, so it's probably far less reactive than a rough fluorinated surface.", "Some of these results are doubtful; see the notes after them."], "reacting_bonds": {"site_and_mechanism": "Ti goes to a bridging F that isn't bonded to that Al atom", "bonds_to_form": ["Cl130–Al104", "Ti127–F115"], "bonds_to_break": ["Ti127–Cl130"], "bonds_free_to_break_or_stay": ["F115–Al96", "F115–Al101"]}, "outcome": "One saddle was found on the path. The step's largest rise is from the path's start to the products apart.", "values": [{"quantity": "barrier", "definition": "The energy of the saddle less that of the path's start.", "eV": {"r²SCAN+rVV10": 2.49, "HSE06-D3(BJ)": 2.55, "rev-vdW-DF2": 2.46, "RPBE": 3.01, "ωB97M-V": 2.43}, "agreement": "The slab's 4 methods with dispersion span 0.12 eV, or 5% of r²SCAN+rVV10's value.", "zero_point_term_to_add_eV": {"r²SCAN+rVV10": -0.02}}, {"quantity": "saddle's energy from the gas", "definition": "The energy of the saddle less that of the reactants apart. It's negative where the saddle lies below the gas's level.", "eV": {"r²SCAN+rVV10": 2.15, "HSE06-D3(BJ)": 2.06, "rev-vdW-DF2": 2.17, "RPBE": 3.2, "ωB97M-V": 2.06}, "agreement": "The slab's 4 methods with dispersion agree on the sign, and span 0.11 eV, or 5% of r²SCAN+rVV10's value. RPBE, without dispersion, has the same sign as r²SCAN+rVV10."}, {"quantity": "reverse barrier", "definition": "The energy of the saddle less that of the path's end.", "eV": {"r²SCAN+rVV10": 0.71, "HSE06-D3(BJ)": 0.7, "rev-vdW-DF2": 0.78, "RPBE": 0.97, "ωB97M-V": 0.74}, "agreement": "The slab's 4 methods with dispersion span 0.08 eV, or 11% of r²SCAN+rVV10's value.", "zero_point_term_to_add_eV": {"r²SCAN+rVV10": 0.0}}, {"quantity": "largest rise", "definition": "Each method's own largest rise from one state to a later one, between the reactants and the products, among the states that it calculated. In r²SCAN+rVV10 it's from the path's start to the products apart.", "eV": {"r²SCAN+rVV10": 3.27, "HSE06-D3(BJ)": 3.33, "rev-vdW-DF2": 2.83, "RPBE": 3.2, "ωB97M-V": 3.16}, "agreement": "The slab's 4 methods with dispersion span 0.50 eV, or 15% of r²SCAN+rVV10's value."}, {"quantity": "adsorption energy", "definition": "The energy of the path's start less that of the reactants apart. It's negative where the gas binds, before it reacts. Only places near the reacting sites were searched.", "eV": {"r²SCAN+rVV10": -0.34, "HSE06-D3(BJ)": -0.5, "rev-vdW-DF2": -0.28, "RPBE": 0.19, "ωB97M-V": -0.37}, "agreement": "The slab's 4 methods with dispersion agree on the sign, and span 0.22 eV, or 65% of r²SCAN+rVV10's value. RPBE, without dispersion, has the opposite sign to r²SCAN+rVV10."}, {"quantity": "reaction energy", "definition": "The energy of the products apart less that of the reactants apart. It's negative where the step releases energy. The surface after was relaxed from this path's end, and may not be in its lowest form.", "eV": {"r²SCAN+rVV10": 2.93, "HSE06-D3(BJ)": 2.84, "rev-vdW-DF2": 2.55, "RPBE": 1.97, "ωB97M-V": 2.8}, "agreement": "The slab's 4 methods with dispersion agree on the sign, and span 0.38 eV, or 13% of r²SCAN+rVV10's value. RPBE, without dispersion, has the same sign as r²SCAN+rVV10."}, {"quantity": "reaction energy before anything leaves", "definition": "The energy of the path's end less that of the reactants apart.", "eV": {"r²SCAN+rVV10": 1.44, "HSE06-D3(BJ)": 1.36, "rev-vdW-DF2": 1.4, "RPBE": 2.23, "ωB97M-V": 1.32}, "agreement": "The slab's 4 methods with dispersion agree on the sign, and span 0.12 eV, or 8% of r²SCAN+rVV10's value. RPBE, without dispersion, has the same sign as r²SCAN+rVV10."}, {"quantity": "desorption energy of what leaves", "definition": "The energy of the products apart less that of the path's end. It includes the surface's relaxation afterwards, and no barrier to it was searched for.", "eV": {"r²SCAN+rVV10": 1.5, "HSE06-D3(BJ)": 1.48, "rev-vdW-DF2": 1.16, "RPBE": -0.27, "ωB97M-V": 1.48}, "agreement": "The slab's 4 methods with dispersion agree on the sign, and span 0.34 eV, or 23% of r²SCAN+rVV10's value. RPBE, without dispersion, has the opposite sign to r²SCAN+rVV10."}, {"quantity": "reaction energy once the surface has settled", "definition": "The same equation's energy, with the surface after in the lowest form that a separate search found for the ligand on that atom. It was relaxed by DFT, at a cutoff of 570 eV throughout, and no path to it was calculated. This record's doubts don't cover that form.", "eV": {"r²SCAN+rVV10": 0.93, "rev-vdW-DF2": 0.9, "RPBE": 1.05, "HSE06-D3(BJ)": 0.81, "ωB97M-V": 0.83}, "agreement": "The slab's 4 methods with dispersion agree on the sign, and span 0.12 eV, or 13% of r²SCAN+rVV10's value. RPBE, without dispersion, has the same sign as r²SCAN+rVV10."}], "notes": ["No rate is given, since the barrier or the vibrations that were calculated don't support one."], "states": {"about": "All of these are r²SCAN+rVV10's, unless a key names another method. An atom's number is its place in the cell, and a bonded neighbour is any atom within about 1.3 times the sum of the covalent radii, which at a saddle can be a mere contact. Energies count from the surface before the step, with any arriving gas far away. An imaginary wavenumber is from DFT's curvature along a direction that the optimiser's model gave, so its size is a lower limit. A slab's gap and edges are those of the whole thin slab at its k-points, surface states and underside included, so they aren't the material's own. Where a molecule has no bound empty level, its LUMO is a state of its box. The dipole is the whole cell's, and is positive where its positive end is on top.", "in_order": [{"state": "the surface before the step", "is": "a minimum", "lengths_Å": {"F115–Al96": 1.84, "F115–Al101": 1.76}, "bonded_neighbours_Å": {"Al96": "F122 1.84, F115 1.84, F116 1.84, O74 1.88, O78 1.88, O83 1.88", "Al101": "F115 1.76, F121 1.76, F111 1.76, O83 1.92, O84 1.92, O75 1.92", "Al104": "F113 1.76, F116 1.76, F120 1.76, O79 1.92, O74 1.92, O73 1.92", "F115": "Al101 1.76, Al96 1.84"}, "bader_charges_e": {"Al96": 2.62, "Al101": 2.62, "Al104": 2.62, "F115": -0.89}, "gap_eV": {"r²SCAN+rVV10": 7.71, "HSE06-D3(BJ)": 8.7}, "band_edges_from_the_vacuum_eV": {"r²SCAN+rVV10": {"highest_filled": -9.32, "lowest_empty": -1.61}, "HSE06-D3(BJ)": {"highest_filled": -10.19, "lowest_empty": -1.5}}, "dipole_e_Å": -0.04}, {"state": "the arriving gas", "is": "a molecule of TiCl₄", "lengths_Å": {"Ti127–Cl130": 2.17}, "bonded_neighbours_Å": {"Ti127": "Cl128 2.17, Cl131 2.17, Cl130 2.17, Cl129 2.17", "Cl130": "Ti127 2.17"}, "bader_charges_e": {"Ti127": 2.03, "Cl130": -0.51}, "homo_lumo_gap_eV": {"r²SCAN+rVV10": 4.07, "HSE06-D3(BJ)": 5.11}}, {"state": "the path's start", "is": "a minimum", "energy_eV": -0.34, "lengths_Å": {"Cl130–Al104": 4.05, "Ti127–F115": 3.97, "Ti127–Cl130": 2.17, "F115–Al96": 1.85, "F115–Al101": 1.76}, "bonded_neighbours_Å": {"Al96": "F115 1.85, F122 1.85, F116 1.85, O78 1.88, O83 1.88, O74 1.88", "Al101": "F111 1.76, F121 1.76, F115 1.76, O75 1.92, O84 1.92, O83 1.92", "Al104": "F113 1.76, F120 1.76, F116 1.76, O74 1.92, O79 1.92, O73 1.92", "F115": "Al101 1.76, Al96 1.85", "Ti127": "Cl131 2.17, Cl130 2.17, Cl128 2.17, Cl129 2.17", "Cl130": "Ti127 2.17"}, "bader_charges_e": {"Al96": 2.62, "Al101": 2.62, "Al104": 2.62, "F115": -0.89, "Ti127": 2.03, "Cl130": -0.5, "sum over the atoms from the gas": 0.02}, "gap_eV": {"r²SCAN+rVV10": 4.06, "HSE06-D3(BJ)": 5.1}, "dipole_e_Å": -0.05}, {"state": "the saddle", "is": "a saddle", "energy_eV": 2.15, "lengths_Å": {"Cl130–Al104": 2.21, "Ti127–F115": 2.6, "Ti127–Cl130": 2.69, "F115–Al96": 1.95, "F115–Al101": 1.79}, "angles_deg": {"Ti127–Cl130–Al104": 100, "Cl130–Ti127–F115": 107, "Al96–F115–Ti127": 103, "Al101–F115–Ti127": 146}, "imaginary_wavenumber_per_cm": 112, "bonded_neighbours_Å": {"Al96": "O74 1.77, O83 1.80, O78 1.82, F116 1.84, F115 1.95, F122 2.19", "Al101": "F111 1.75, F121 1.75, F115 1.79, O84 1.89, O75 1.90, O83 1.93", "Al104": "F120 1.70, F113 1.70, F116 1.72, Cl130 2.21", "F115": "Al101 1.79, Al96 1.95", "Ti127": "Cl131 2.17, Cl129 2.17, Cl128 2.17, Cl130 2.69, F122 2.18", "Cl130": "Al104 2.21, Ti127 2.69"}, "bader_charges_e": {"Al96": 2.61, "Al101": 2.62, "Al104": 2.61, "F115": -0.9, "Ti127": 2.09, "Cl130": -0.75}, "gap_eV": {"r²SCAN+rVV10": 2.77, "HSE06-D3(BJ)": 3.88}, "dipole_e_Å": 0.29, "other_bonds_since_the_reactants": "F122–Ti127 formed, and O73–Al104, O74–Al104 and O79–Al104 parted"}, {"state": "the path's end", "is": "a minimum", "energy_eV": 1.44, "lengths_Å": {"Cl130–Al104": 2.07, "Ti127–F115": 2.13, "Ti127–Cl130": 4.6, "F115–Al96": 2.13, "F115–Al101": 1.85}, "bonded_neighbours_Å": {"Al96": "O74 1.73, O83 1.82, O78 1.89, F116 1.90, F122 1.96, F115 2.13", "Al101": "F121 1.75, F111 1.75, F115 1.85, O83 1.89, O75 1.89, O84 1.89", "Al104": "F120 1.70, F113 1.71, F116 1.73, Cl130 2.07", "F115": "Al101 1.85, Al96 2.13, Ti127 2.13", "Ti127": "F115 2.13, F126 2.25, F122 2.37, Cl129 2.15, Cl128 2.17, Cl131 2.17", "Cl130": "Al104 2.07"}, "bader_charges_e": {"Al96": 2.61, "Al101": 2.62, "Al104": 2.59, "F115": -0.87, "Ti127": 2.12, "Cl130": -0.81}, "gap_eV": {"r²SCAN+rVV10": 2.62, "HSE06-D3(BJ)": 4.04}, "dipole_e_Å": 0.4, "other_bonds_since_the_reactants": "F122–Ti127 and F126–Ti127 formed, and O73–Al104, O74–Al104 and O79–Al104 parted"}, {"state": "the surface after the step", "is": "a minimum", "lengths_Å": {"Cl130–Al104": 2.06}, "bonded_neighbours_Å": {"Al96": "O74 1.70, O83 1.83, O78 1.87, F122 1.84, F116 1.89", "Al101": "F111 1.73, F121 1.73, O84 1.79, O83 1.85, O75 1.86", "Al104": "F120 1.71, F113 1.71, F116 1.74, Cl130 2.06", "Cl130": "Al104 2.06"}, "bader_charges_e": {"Al96": 2.6, "Al101": 2.6, "Al104": 2.59, "Cl130": -0.81}, "gap_eV": {"r²SCAN+rVV10": 5.3, "HSE06-D3(BJ)": 6.53}, "band_edges_from_the_vacuum_eV": {"r²SCAN+rVV10": {"highest_filled": -8.33, "lowest_empty": -3.03}, "HSE06-D3(BJ)": {"highest_filled": -9.25, "lowest_empty": -2.72}}, "dipole_e_Å": 0.16, "other_bonds_since_the_reactants": "O73–Al104, O74–Al104 and O79–Al104 parted"}, {"state": "the leaving gas", "is": "a molecule of TiCl₃F", "lengths_Å": {"Ti127–F115": 1.74}, "bonded_neighbours_Å": {"F115": "Ti127 1.74", "Ti127": "F115 1.74, Cl128 2.18, Cl129 2.18, Cl131 2.18"}, "bader_charges_e": {"F115": -0.59, "Ti127": 2.13}, "homo_lumo_gap_eV": {"r²SCAN+rVV10": 4.17, "HSE06-D3(BJ)": 5.21}}]}, "structures": {"about": "Positions in Å of the reacting groups and the atoms that hold them, with the vacuum along +z. The minima and saddles are r²SCAN+rVV10's. The slab is periodic in its plane, so two bonded atoms may be printed a cell apart.", "the path's start": "O73 7.40 11.85 10.24; O74 6.57 9.45 10.24; O75 2.97 6.34 10.24; O78 5.80 6.71 10.24; O79 4.90 11.37 10.24; O83 3.81 8.74 10.24; O84 1.31 8.26 10.24; Al96 5.39 8.30 11.16; Al101 2.70 7.78 11.48; Al104 6.29 10.89 11.48; F111 1.67 6.63 12.31; F113 7.81 10.58 12.30; F115 4.21 7.46 12.31; F116 5.26 9.73 12.31; F120 5.80 12.36 12.31; F121 2.21 9.25 12.31; F122 6.70 7.70 12.31; F126 6.16 5.07 12.31; Ti127 5.44 8.33 15.98; Cl128 3.51 9.02 15.27; Cl129 5.80 6.30 15.28; Cl130 7.00 9.65 15.27; Cl131 5.44 8.33 18.16", "the saddle": "O73 7.44 11.88 10.23; O74 6.59 9.39 10.28; O75 2.97 6.33 10.25; O78 5.80 6.71 10.28; O79 4.86 11.38 10.23; O83 3.75 8.73 10.20; O84 1.29 8.25 10.24; Al96 5.33 8.34 10.96; Al101 2.66 7.76 11.45; Al104 6.32 10.81 12.36; F111 1.67 6.61 12.33; F113 7.98 10.45 12.26; F115 4.21 7.47 12.29; F116 5.06 9.64 12.23; F120 5.84 12.43 12.36; F121 2.22 9.24 12.30; F122 6.60 7.61 12.59; F126 6.18 5.05 12.29; Ti127 5.56 7.79 14.50; Cl128 3.74 8.67 15.30; Cl129 4.90 5.73 14.68; Cl130 6.39 10.35 14.53; Cl131 7.10 7.63 16.00", "the path's end": "O73 7.47 11.90 10.18; O74 6.62 9.39 10.18; O75 2.97 6.34 10.25; O78 5.80 6.72 10.26; O79 4.83 11.39 10.20; O83 3.81 8.74 10.30; O84 1.31 8.26 10.25; Al96 5.45 8.42 11.01; Al101 2.68 7.77 11.46; Al104 6.29 10.88 13.07; F111 1.68 6.61 12.33; F113 7.81 10.52 12.39; F115 4.23 7.32 12.38; F116 5.24 9.68 12.41; F120 5.83 12.38 12.40; F121 2.22 9.22 12.34; F122 6.61 7.66 12.40; F126 6.11 5.24 12.44; Ti127 5.31 6.57 14.06; Cl128 4.28 8.13 15.15; Cl129 4.38 4.83 14.92; Cl130 6.35 10.92 15.14; Cl131 7.22 6.59 15.08"}, "notes_on_the_results": {"doubts": ["By the surface after the step, Al104 has lost 3 further bonds and risen 1.6 Å. So this path also pulls that atom from its site, and says little about the step at a more open one.", "This path leaves the surface 2.00 eV above its lowest form, so its reaction energy, and any rise to its products, overstate what the exchange has to cost."]}, "run_times": ["search for a molecule's low forms with the learned potential OrbMol-v2, 2 runs (5 atoms): 14 to 16 s each on 8 vCPUs (AMD EPYC).", "search for the step's paths with the learned potential PET-MAD and D3(BJ) (131 atoms): 11,168 s on 16 vCPUs (AMD EPYC).", "r²SCAN+rVV10 relaxation, with the learned potential PET-MAD choosing the steps, 7 runs (126 to 131 atoms): 31 to 123 s each on 16 vCPUs (AMD EPYC).", "r²SCAN+rVV10 single point, with a search for lower electronic states, 10 runs (126 to 131 atoms): 44 to 146 s each on 16 vCPUs (AMD EPYC).", "r²SCAN+rVV10 relaxation of a molecule in the DFT code, with the learned potential PET-MAD choosing the steps, 3 runs (5 atoms): 20 to 26 s each on 8 vCPUs (AMD EPYC).", "r²SCAN+rVV10 single point of a molecule in the DFT code, with a search for lower electronic states, 5 runs (5 atoms): 30 to 44 s each on 8 vCPUs (AMD EPYC).", "r²SCAN+rVV10 search for saddles and their ends in the DFT code, with the learned potential PET-MAD choosing the steps (131 atoms): 1,462 s on 16 vCPUs (Intel Xeon).", "rev-vdW-DF2 single point of a molecule in the DFT code, with a search for lower electronic states, 4 runs (5 atoms): 15 to 27 s each on 8 vCPUs (AMD EPYC).", "RPBE single point of a molecule in the DFT code, with a search for lower electronic states, 4 runs (5 atoms): 8 to 14 s each on 8 vCPUs (AMD EPYC).", "HSE06-D3(BJ) single point of a molecule in the DFT code, with a search for lower electronic states, 2 runs (5 atoms): 21 to 23 s each on 8 vCPUs (AMD EPYC).", "ωB97M-V single point of a molecule in the DFT code, with a search for lower electronic states, 2 runs (5 atoms): 53 to 58 s each on 8 vCPUs (AMD EPYC).", "rev-vdW-DF2 single point, with a search for lower electronic states, 2 runs (126 atoms): 33 to 46 s each on 16 vCPUs (AMD EPYC).", "RPBE single point, with a search for lower electronic states, 2 runs (126 atoms): 21 to 27 s each on 16 vCPUs (AMD EPYC).", "HSE06-D3(BJ) single point, with a search for lower electronic states, 2 runs (126 atoms): 12 to 15 s each on one H200.", "ωB97M-V single point, with a search for lower electronic states, 2 runs (126 atoms): 25 to 28 s each on one H200.", "rev-vdW-DF2 single points on 4 structures in the DFT code, with a search for lower electronic states (131 atoms): 241 s on 16 vCPUs (AMD EPYC).", "RPBE single points on 4 structures in the DFT code, with a search for lower electronic states (131 atoms): 174 s on 16 vCPUs (AMD EPYC).", "HSE06-D3(BJ) single points on 4 structures in the DFT code, with a search for lower electronic states (131 atoms): 47 s on one H200.", "ωB97M-V single points on 4 structures in the DFT code, with a search for lower electronic states (131 atoms): 82 s on one H200.", "r²SCAN+rVV10 force constants by finite differences in the DFT code, 5 runs (126 to 131 atoms): 225 to 993 s each on 16 vCPUs (AMD EPYC, Intel Xeon).", "r²SCAN+rVV10 force constants by finite differences in the DFT code, 2 runs (5 atoms): 66 s each on 8 vCPUs (AMD EPYC).", "search for bound states with the learned potential PET-MAD and D3(BJ) (131 atoms): 330 s on 16 vCPUs (AMD EPYC).", "search for low forms with the learned potential PET-MAD and D3(BJ) (126 atoms): 1,350 s on 16 vCPUs (AMD EPYC).", "r²SCAN+rVV10 relaxation of a molecule in the DFT code, with the learned potential OrbMol-v2 choosing the steps, 2 runs (5 atoms): 15 to 17 s each on 16 vCPUs (AMD EPYC).", "HSE06-D3(BJ) single point of a molecule in the DFT code, with a search for lower electronic states (5 atoms): 10 s on one H100.", "ωB97M-V single point of a molecule in the DFT code, with a search for lower electronic states, 2 runs (5 atoms): 13 to 16 s each on one H200.", "HSE06-D3(BJ) single point of a molecule in the DFT code, with a search for lower electronic states (5 atoms): 14 s on one H200."]}